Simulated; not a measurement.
{"title": "Selective deposition: a molecule's loss from a full layer of BuCCH [1-hexyne] on bare Ru(0001), by H₂ [hydrogen]", "notation": "A star marks what is bound to the surface. Where an atom or a bond is called the face's, it may be the layer's.", "scope": "Only a few sorts of loss were searched, and “the by-product” is whatever leaves the layer. The co-reactant has to react within the layer. Any that splits elsewhere on the metal and diffuses in is left out. No other isomer of what leaves was searched.", "series": [{"series": "Selective deposition: a molecule's loss from a layer of BuCCH [1-hexyne] on each surface, by H₂ [hydrogen]", "what_changes": "the surface"}, {"series": "Selective deposition: a molecule's loss from a layer of each inhibitor on bare Ru(0001), by H₂ [hydrogen]", "what_changes": "the inhibitor"}, {"series": "Selective deposition: a molecule's loss from a layer of BuCCH [1-hexyne] on bare Ru(0001), by each co-reactant", "what_changes": "the co-reactant"}], "method": {"slab": "The slab was cut from the bulk crystal, with 4 atomic layers. The lowest 2 are held at the bulk's places. Its pattern was then repeated in a wider cell. It carries a layer of C₆H₉ from BuCCH, held by C–Ru bonds (BuCCH → C₆H₉* + ½ H₂), with 10 in the cell, or 6.3 per nm². Learned potentials proposed that packing, and it's full by our own criterion. For each sort of loss up to three molecules were tried, from the half that the potential finds better held (or the nearest pairs, for a disulfide), and the easiest is given. A weaker one may go sooner, and the last ones later. For this record DFT relaxed all but the 50 held atoms of the slab's 250 (Ru₁₀₀C₆₀H₉₀), in a periodic cell of 13.49 by 13.49 Å at 120° (1.57 nm²) that is 30 Å high.", "dft": "Plane-wave PAW DFT, with a cutoff of 510 eV (around which the plane waves fade out), a 2×2 mesh of k-points shifted from Γ by 0.5 and 0.5 of a step, Gaussian smearing of 0.2 eV and a dipole correction. Each gas is one molecule in a box, at the same cutoff. Structures were converged on r²SCAN+rVV10's own forces, to 0.03 eV/Å unless a doubt says otherwise, by our optimiser, in which a learned potential only chooses the next point. Each energy is then a single point with a search for lower electronic states, magnetic ones included. The values in optB88-vdW, rev-vdW-DF2 and RPBE are such single points on r²SCAN+rVV10's structures, and not those methods' own minima or saddles. RPBE has no dispersion term, so can put a state that dispersion binds, as it does a large adsorbed molecule, far too high.", "search_for_poses": "The bound state is the lowest unreacted one that the searches for reactions met, so only places near the reacting sites were tried.", "search_for_reactions": "The sorts of reaction were chosen by rule, from the molecule's groups and the face's sites. Each was searched with the potential PET-MAD (PET-MAD-S 1.6, learned from r²SCAN without spin), with D3(BJ) added, from many docked starts at a few sites of each kind, by climbing from half-made bonds and by driving them. DFT followed the likeliest paths of the likeliest sorts, going by their tops and by how firmly their products are held. A product is its own path's, and a lower one may lie at another site. A saddle has a negative curvature in DFT, and was followed down on both sides. No barrier was searched for between the gas, the bound state and a path's own start. A lower path, or another reaction altogether, may exist.", "warnings": "The optimiser's points go through the program's interface for dynamics, which can warn of a trajectory's energy whenever the search jumps to an unrelated structure. A real change of electronic state at a given structure shows against its single point, and is then listed as a doubt.", "states": "All of these are r²SCAN+rVV10's, unless a key names another method. An atom's number is its place in the cell, and a bonded neighbour is any atom within about 1.3 times the sum of the covalent radii, which at a saddle can be a mere contact. Energies count from the surface before the step, with any arriving gas far away. An imaginary wavenumber is from DFT's curvature along a direction that the optimiser's model gave, so its size is a lower limit. Where a molecule has no bound empty level, its LUMO is a state of its box. The dipole is the whole cell's, and is positive where its positive end is on top. Lists of vibrations hold the other atoms still, and so can give a smaller imaginary one. Positions are those of the molecule and the atoms that hold it, with the vacuum along +z."}, "known_errors": ["This method's transition states missed our check against measurements: r²SCAN+rVV10 put 18 of 19, mostly of small molecules on silicon and metals, lower against the gas than experiments do, and was off by 0.38 eV on average (76% of their mean size, or 3.7 decades in a rate at 250 °C), and rev-vdW-DF2 by 0.30 eV (59%). A second check judged r²SCAN+rVV10's mean errors by pass marks that we fixed beforehand. Its measurements are mostly of small molecules, and its desorptions mostly of weakly bound ones, near 200 K. The 55 free-energy barriers to desorption from metals were 22% off, mostly too high, which passes, but is no better than guessing one value for all (rev-vdW-DF2 was 30% off, mostly too low, and misses). Without Au and Ag r²SCAN+rVV10's error is 32%, which would miss. The 31 on bare oxides and graphite were 18% off, which passes (rev-vdW-DF2 was 29% off, and misses). The 20 prefactors of desorption were 1.5 decades off, mostly too high, which only just passes, but is no better than guessing one value for all. The 16 free-energy barriers to a first reaction on metals were 26% off, mostly too low, which misses (rev-vdW-DF2 was 26% off, mostly too low, and misses). The 14 free-energy barriers to a layer's decomposition on metals were 51% off, mostly too high, which misses, and is no better than guessing one value for all (rev-vdW-DF2 was 50% off, and misses). The worst was four times too high, in a perfect layer that left its fragments no free site, and 3 more layers gave no value. The 10 chances that a precursor reacts at a collision were 4.2 decades off, too high in 8, which misses, and is no better than guessing one value for all (rev-vdW-DF2 was 4.0 decades off, too high in 8, and misses). About half of those references are our estimates from the dose that saturates a face, whereas the calculation is for its best site. The 12 chances that H₂ or CH₄ reacts at a collision with a metal were 1.6 decades off, too high in 12, which passes (rev-vdW-DF2 was 1.0 decades off, too high in 10, and passes). The 43 full layers' densities were 27% off, which misses. On metals the outcome was right for 42 of 43 molecules that react on heating, and 18 of 27 that leave whole, which misses. Another 5 of its slowest cases hadn't ended. No rate was checked for a precursor of Mo, Ru or Hf, on a native oxide, or for any precursor on a layer.", "Outside the rates, energies are electronic ones, extrapolated to no smearing, with no zero-point, thermal or entropy terms and no spin–orbit coupling. They hold for this slab and coverage, and the slab's size wasn't varied for this case.", "The layer is one small, perfect patch, and its neighbours' rearranging adds noise to every energy. A molecule beside a gap, a step or an earlier loss may go much sooner. One that has made further bonds to the face or to its neighbours, which this layer leaves out, may go much later.", "These are calculated steps on ideal slabs, and no forecast of whether or where a film grows, even where the methods agree. A rule that we built on such steps called 22 of 50 published cases of selective deposition rightly (44%), where always saying “no selectivity” gets 25."], "doubts": ["Some of these results are doubtful; see the notes after them."], "binding": {"value": {"quantity": "adsorption energy, which is negative where it binds. With its sign turned it's the barrier to desorption, if none lies in the way of adsorption", "eV": {"r²SCAN+rVV10": -0.04, "optB88-vdW": -0.07, "rev-vdW-DF2": -0.05, "RPBE": 0.04}, "agreement": "The slab's 3 methods with dispersion agree on the sign, and span 0.03 eV, about a value near zero. RPBE, without dispersion, has the opposite sign to r²SCAN+rVV10."}, "held_by": "no bond or hydrogen bond, going by distances", "shortest_distances_Å": {"its H to the face's H": 2.62}, "states": {"the surface alone": {"bonded_neighbours_Å": {"H174": "C166 1.09", "H249": "C241 1.09"}, "bader_charges_e": {"H174": -0.02, "H249": -0.02}, "work_function_eV": 3.33, "dipole_e_Å": 1.59}, "the free molecule": {"bonded_neighbours_Å": {"H251": "H252 0.74", "H252": "H251 0.74"}, "bader_charges_e": {"H251": 0.0, "H252": 0.0}, "homo_lumo_gap_eV": {"r²SCAN+rVV10": 10.91}}, "the bound molecule": {"bonded_neighbours_Å": {"H174": "C166 1.09", "H249": "C241 1.09", "H251": "H252 0.74", "H252": "H251 0.74"}, "bader_charges_e": {"H174": -0.01, "H249": -0.02, "H251": 0.0, "H252": 0.0, "sum over the atoms from the gas": 0.0}, "work_function_eV": 3.33, "dipole_e_Å": 1.59}}, "vibrations": {"method": "r²SCAN+rVV10, harmonic, with imaginary wavenumbers written as negative", "moving_atoms": "H2", "zero_point_energy_less_the_reactants_eV": 0.03, "wavenumbers_per_cm": [4407, 155, 114, 102, 95, 9]}, "positions_Å": "C166 -1.62 7.75 19.23; H174 -0.57 8.06 19.27; C241 1.71 12.54 19.25; H249 2.15 12.06 20.13; H251 0.44 10.29 21.09; H252 -0.13 9.82 21.16"}, "reactions": [{"sort": "the group's replacement by the co-reactant", "equation": "C₆H₉* + H₂ → BuCCH + H*", "reacting_bonds": {"where_the_path's_search_began": "at a Ru atom bonded to two C and nine Ru, for the second molecule that was tried", "bonds_to_form": ["H252–C221"], "bonds_to_break": ["H251–H252"], "pairs_that_the_search_drew_together": ["H251–Ru88"], "bonds_free_to_break_or_stay": ["C221–Ru87", "C221–Ru88", "C221–Ru92", "C222–Ru87", "C222–Ru88"]}, "outcome": "Two saddles were found on the path.", "doubts": ["Some of these results are doubtful; see the notes after them."], "values": [{"quantity": "barrier, from the bound molecule to the highest saddle", "eV": {"r²SCAN+rVV10": 1.27, "optB88-vdW": 1.41, "rev-vdW-DF2": 1.34, "RPBE": 1.7}, "agreement": "The slab's 3 methods with dispersion span 0.14 eV, or 11% of r²SCAN+rVV10's value."}, {"quantity": "energy of the highest saddle, from the reactants apart", "eV": {"r²SCAN+rVV10": 1.24, "optB88-vdW": 1.34, "rev-vdW-DF2": 1.29, "RPBE": 1.74}, "agreement": "The slab's 3 methods with dispersion agree on the sign, and span 0.10 eV, or 8% of r²SCAN+rVV10's value. RPBE, without dispersion, has the same sign as r²SCAN+rVV10."}, {"quantity": "reaction energy with all the products on the surface, from the reactants apart", "eV": {"r²SCAN+rVV10": -0.36, "optB88-vdW": -0.14, "rev-vdW-DF2": -0.25, "RPBE": 0.12}, "agreement": "The slab's 3 methods with dispersion agree on the sign, and span 0.22 eV, or 61% of r²SCAN+rVV10's value. RPBE, without dispersion, has the opposite sign to r²SCAN+rVV10."}, {"quantity": "reaction energy with the by-product in the gas, from the reactants apart", "eV": {"r²SCAN+rVV10": 1.53, "optB88-vdW": 1.45, "rev-vdW-DF2": 1.33, "RPBE": -1.26}, "agreement": "The slab's 3 methods with dispersion agree on the sign, and span 0.20 eV, or 13% of r²SCAN+rVV10's value. RPBE, without dispersion, has the opposite sign to r²SCAN+rVV10."}, {"quantity": "desorption energy of the by-product, which includes the surface's relaxation afterwards, with no barrier searched for", "eV": {"r²SCAN+rVV10": 1.89, "optB88-vdW": 1.58, "rev-vdW-DF2": 1.58, "RPBE": -1.38}, "agreement": "The slab's 3 methods with dispersion agree on the sign, and span 0.31 eV, or 16% of r²SCAN+rVV10's value. RPBE, without dispersion, has the opposite sign to r²SCAN+rVV10."}], "states": [{"state": "the path's start", "is": "a minimum", "energy_eV": 0.89, "lengths_Å": {"H252–C221": 2.29, "H251–H252": 0.74, "H251–Ru88": 3.84, "C221–Ru87": 2.15, "C221–Ru88": 2.13, "C221–Ru92": 1.93, "C222–Ru87": 2.23, "C222–Ru88": 2.15}}, {"state": "saddle 1", "is": "a saddle", "energy_eV": 1.24, "lengths_Å": {"H252–C221": 2.61, "H251–H252": 0.77, "H251–Ru88": 2.95, "C221–Ru87": 2.12, "C221–Ru88": 2.14, "C221–Ru92": 1.94, "C222–Ru87": 2.24, "C222–Ru88": 2.13}, "angles_deg": {"H251–H252–C221": 49, "Ru87–C221–H252": 161, "Ru88–C221–H252": 93, "Ru92–C221–H252": 75}, "imaginary_wavenumber_per_cm": 487, "bonded_neighbours_Å": {"Ru87": "C221 2.12, C116 2.21, C117 2.21, C222 2.24, 9 Ru at 2.62 to 2.87", "Ru88": "C222 2.13, C221 2.14, 9 Ru at 2.58 to 2.73", "Ru92": "C221 1.94, 9 Ru at 2.59 to 2.81", "C221": "C222 1.35, Ru92 1.94, Ru87 2.12, Ru88 2.14", "C222": "C221 1.35, C223 1.49, Ru88 2.13, Ru87 2.24", "H251": "H252 0.77", "H252": "H251 0.77"}, "bader_charges_e": {"Ru87": 0.32, "Ru88": 0.18, "Ru92": 0.27, "C221": -0.49, "C222": -0.31, "H251": 0.0, "H252": 0.0}, "work_function_eV": 3.27, "dipole_e_Å": 1.64}, {"state": "intermediate 1", "is": "a minimum", "energy_eV": -0.05, "lengths_Å": {"H252–C221": 2.53, "H251–H252": 2.61, "H251–Ru88": 1.76, "C221–Ru87": 2.11, "C221–Ru88": 2.17, "C221–Ru92": 1.93, "C222–Ru87": 2.23, "C222–Ru88": 2.14}, "other_bonds_since_the_reactants": "Ru89–H251, Ru92–H252, Ru93–H251, Ru93–H252 and Ru97–H252 formed"}, {"state": "saddle 2", "is": "a saddle", "energy_eV": 0.54, "lengths_Å": {"H252–C221": 1.37, "H251–H252": 2.15, "H251–Ru88": 1.77, "C221–Ru87": 2.16, "C221–Ru88": 2.15, "C221–Ru92": 1.94, "C222–Ru87": 2.19, "C222–Ru88": 2.14}, "angles_deg": {"H251–H252–C221": 94, "Ru87–C221–H252": 147, "Ru88–C221–H252": 89, "Ru92–C221–H252": 62}, "imaginary_wavenumber_per_cm": 903, "bonded_neighbours_Å": {"Ru87": "C221 2.16, C222 2.19, C117 2.20, C116 2.21, 9 Ru at 2.63 to 2.91", "Ru88": "H251 1.77, C222 2.14, C221 2.15, 9 Ru at 2.57 to 2.82", "Ru92": "H252 1.79, C221 1.94, 9 Ru at 2.59 to 2.81", "C221": "C222 1.35, H252 1.37, Ru92 1.94, Ru88 2.15, Ru87 2.16", "C222": "C221 1.35, C223 1.49, Ru88 2.14, Ru87 2.19", "H251": "Ru88 1.77, Ru89 1.80, Ru93 1.85", "H252": "C221 1.37, Ru92 1.79"}, "bader_charges_e": {"Ru87": 0.34, "Ru88": 0.22, "Ru92": 0.23, "C221": -0.49, "C222": -0.26, "H251": -0.18, "H252": 0.04}, "work_function_eV": 3.25, "dipole_e_Å": 1.66, "other_bonds_since_the_reactants": "Ru89–H251 and Ru93–H251 formed"}, {"state": "the path's end", "is": "a minimum", "energy_eV": -0.36, "lengths_Å": {"H252–C221": 1.09, "H251–H252": 3.02, "H251–Ru88": 1.74, "C221–Ru87": 2.07, "C221–Ru88": 2.08, "C221–Ru92": 2.2, "C222–Ru87": 2.23, "C222–Ru88": 2.18}, "bonded_neighbours_Å": {"Ru87": "C221 2.07, C116 2.19, C222 2.23, C117 2.23, 9 Ru at 2.62 to 2.89", "Ru88": "H251 1.74, C221 2.08, C222 2.18, 9 Ru at 2.57 to 2.78", "Ru92": "C221 2.20, 9 Ru at 2.60 to 2.79", "C221": "H252 1.09, C222 1.43, Ru87 2.07, Ru88 2.08, Ru92 2.20", "C222": "C221 1.43, C223 1.51, Ru83 2.16, Ru88 2.18, Ru87 2.23", "H251": "Ru88 1.74, Ru93 1.82, Ru89 1.87", "H252": "C221 1.09"}, "bader_charges_e": {"Ru87": 0.34, "Ru88": 0.23, "Ru92": 0.2, "C221": -0.44, "C222": -0.33, "H251": -0.17, "H252": 0.07}, "work_function_eV": 3.21, "dipole_e_Å": 1.69, "other_bonds_since_the_reactants": "Ru83–C222, Ru89–H251 and Ru93–H251 formed"}, {"state": "the surface after the step", "is": "a minimum", "lengths_Å": {"H251–Ru88": 1.86}, "bonded_neighbours_Å": {"Ru87": "C116 2.12, C117 2.21, 9 Ru at 2.58 to 2.76", "Ru88": "H251 1.86, 9 Ru at 2.56 to 2.76", "Ru92": "H251 1.88, 9 Ru at 2.57 to 2.76", "H251": "Ru88 1.86, Ru93 1.86, Ru92 1.88"}, "bader_charges_e": {"Ru87": 0.16, "Ru88": 0.07, "Ru92": 0.13, "H251": -0.27}, "work_function_eV": 3.43, "dipole_e_Å": 1.51, "other_bonds_since_the_reactants": "Ru92–H251 and Ru93–H251 formed"}, {"state": "the leaving gas", "is": "a molecule of C₆H₁₀", "lengths_Å": {"H252–C221": 1.06}, "bonded_neighbours_Å": {"C221": "H252 1.06, C222 1.20", "C222": "C221 1.20, C223 1.45", "H252": "C221 1.06"}, "bader_charges_e": {"C221": 0.07, "C222": -0.45, "H252": 0.14}, "homo_lumo_gap_eV": {"r²SCAN+rVV10": 6.47}}], "vibrations_at_its_top": {"method": "r²SCAN+rVV10, harmonic, with imaginary wavenumbers written as negative", "moving_atoms": "C6H11Ru", "zero_point_energy_less_the_reactants_eV": 0.11, "wavenumbers_per_cm": [3925, 3119, 3082, 3079, 3063, 3053, 3033, 3026, 3017, 3010, 1550, 1501, 1489, 1487, 1477, 1434, 1395, 1371, 1336, 1326, 1295, 1253, 1227, 1118, 1108, 1066, 1029, 934, 919, 901, 897, 774, 721, 710, 605, 501, 455, 429, 403, 327, 306, 298, 298, 244, 236, 206, 201, 186, 181, 167, 154, 143, 106, -466]}, "positions_Å": {"saddle 1": "Ru87 6.78 5.34 12.57; Ru88 4.09 5.39 12.33; Ru92 5.39 7.76 12.31; C221 5.36 6.42 13.71; C222 5.19 5.16 14.14; C223 5.10 4.43 15.43; C224 4.75 5.28 16.65; C225 5.04 4.51 17.94; C226 4.70 5.27 19.22; H227 6.05 3.92 15.61; H228 4.38 3.61 15.32; H229 5.31 6.22 16.64; H230 3.69 5.56 16.61; H231 6.10 4.25 17.94; H232 4.51 3.56 17.92; H233 3.63 5.42 19.32; H234 5.17 6.26 19.23; H235 5.05 4.73 20.10; H251 3.54 7.37 14.44; H252 3.50 8.13 14.35", "the surface after the step": "Ru87 6.71 5.39 12.34; Ru88 4.11 5.42 12.29; Ru92 5.37 7.74 12.31; Ru93 2.68 7.71 12.39; H251 4.06 6.93 13.38"}, "notes_on_the_results": {"doubts": ["The path's start lies 0.93 eV above the adsorbed complex. No path up to it was converged, so a higher saddle may lie there."]}}], "rates": {"about": "Rates are by transition-state theory, from each named method's energies on r²SCAN+rVV10's structures, with a value for each temperature. The spread is the range of the methods' logarithms. rev-vdW-DF2 and optB88-vdW are close kin, so their agreement shows little. Gases are ideal, with their translation, rigid rotation, symmetry number and spin. Calculated vibrations are r²SCAN+rVV10's harmonic ones, of the whole molecule and of the surface's light atoms that it engages. A small imaginary one counts as real, and any under 50 cm⁻¹ is raised to that. Every site is taken to cover 0.2 nm², to match the calculated one, to ignore its neighbours and to trap each molecule that strikes it while it's empty. Desorption follows from that by detailed balance. “At once” marks a constant over kT/h, about 10¹³ s⁻¹, where this theory fails and no spread is given. A reaction's rate is how fast an unreacted site is converted for good, if that were its only reaction. A layer's group that leaves as a molecule counts as lost only once it's in the gas. The rate includes the wait for a molecule, so it can't exceed the collisions, and methods that all reach that limit may still differ on the barrier. Tunnelling, other conformers and a weakly bound molecule's free gliding are left out, so the spread isn't the whole error. These are single steps on an ideal face, and not rates of growth.", "celsius": [150, 250, 350, 450], "gas_pressure_Pa": 10, "log10_collisions_with_a_site_per_second": [5.3, 5.2, 5.2, 5.1], "the_whole_molecule": {"vibrations": "calculated", "entropy_of_adsorption_J_per_mol_K_at_250_C_and_1_bar": -50, "desorption": {"log10_prefactor_per_second_at_250_C": 11.6, "log10_rate_constant_per_second": {"r²SCAN+rVV10": [12.2, 12.1, 12.0, 11.9], "rev-vdW-DF2": [12.1, 12.0, 11.9, 11.9], "optB88-vdW": [11.9, 11.8, 11.8, 11.7], "spread": [0.3, 0.3, 0.2, 0.2]}}, "log10_share_of_sites_taken_if_it_did_not_react": {"r²SCAN+rVV10": [-6.9, -6.9, -6.8, -6.8], "rev-vdW-DF2": [-6.9, -6.8, -6.8, -6.7], "optB88-vdW": [-6.6, -6.6, -6.6, -6.6], "spread": [0.3, 0.3, 0.2, 0.2]}}, "reactions": [{"equation": "C₆H₉* + H₂ → BuCCH + H*", "vibrations": "calculated", "over_its_transition_state_from_the_bound_molecule": {"log10_prefactor_per_second_at_250_C": 9.7, "arrhenius_activation_energy_eV_at_250_C": {"r²SCAN+rVV10": 1.28, "rev-vdW-DF2": 1.35, "optB88-vdW": 1.42}, "log10_rate_constant_per_second": {"r²SCAN+rVV10": [-5.6, -2.7, -0.7, 0.7], "rev-vdW-DF2": [-6.4, -3.3, -1.2, 0.3], "optB88-vdW": [-7.2, -4.0, -1.8, -0.2], "spread": [1.6, 1.3, 1.1, 0.9]}}, "log10_reverse_rate_constant_per_second": {"r²SCAN+rVV10": [-4.5, -0.9, 1.5, 3.3], "rev-vdW-DF2": [-3.9, -0.4, 2.0, 3.7], "optB88-vdW": [-3.1, 0.2, 2.5, 4.1], "spread": [1.4, 1.1, 1.0, 0.8]}, "desorption_of_its_by_product": {"log10_prefactor_per_second_at_250_C": 20.9, "arrhenius_activation_energy_eV_at_250_C": {"r²SCAN+rVV10": 1.81, "rev-vdW-DF2": 1.5, "optB88-vdW": 1.5}, "log10_rate_constant_per_second": {"r²SCAN+rVV10": [-0.6, 3.5, 6.3, 8.3], "rev-vdW-DF2": [3.1, 6.5, 8.8, 10.4], "optB88-vdW": [3.1, 6.5, 8.8, 10.4], "spread": [3.7, 3.0, 2.5, 2.1]}}, "log10_chance_that_a_colliding_molecule_reacts_before_it_leaves": {"r²SCAN+rVV10": [-17.8, -14.8, -12.7, -11.2], "rev-vdW-DF2": [-18.5, -15.3, -13.1, -11.6], "optB88-vdW": [-19.1, -15.8, -13.6, -11.9], "spread": [1.3, 1.0, 0.9, 0.7]}, "log10_rate_per_site_per_second": {"r²SCAN+rVV10": [-12.5, -9.6, -7.5, -6.0], "rev-vdW-DF2": [-13.2, -10.1, -8.0, -6.4], "optB88-vdW": [-13.8, -10.6, -8.4, -6.8], "spread": [1.3, 1.0, 0.9, 0.8]}}]}, "notes_on_the_results": {"doubts": ["The layer is crowded, in that its weakest molecule gains 1.3 eV less than a lone one in r²SCAN+rVV10. Any one molecule's loss can relieve that, so a fast loss may only thin the layer."]}, "run_times": ["r²SCAN+rVV10 relaxation, with the learned potential PET-MAD choosing the steps, 7 runs (236 to 252 atoms): 209 to 2,670 s each on 16 vCPUs (AMD EPYC, Intel Xeon).", "r²SCAN+rVV10 single point, with a search for lower electronic states, 17 runs (236 to 252 atoms): 2,075 to 7,710 s each on 16 vCPUs (AMD EPYC, Intel Xeon).", "r²SCAN+rVV10 relaxation of a molecule in the DFT code, with the learned potential PET-MAD choosing the steps, 3 runs (2 to 16 atoms): 15 to 58 s each on 8 vCPUs (AMD EPYC, Intel Xeon).", "r²SCAN+rVV10 single point of a molecule in the DFT code, with a search for lower electronic states, 3 runs (2 to 16 atoms): 15 to 72 s each on 8 vCPUs (AMD EPYC, Intel Xeon).", "search for the step's paths with the learned potential PET-MAD and D3(BJ) (252 atoms): 8,022 s on 32 vCPUs (AMD EPYC).", "r²SCAN+rVV10 search for saddles and their ends in the DFT code, with the learned potential PET-MAD choosing the steps, 6 runs (252 atoms): 4,019 to 16,517 s each on 16 vCPUs (AMD EPYC, Intel Xeon).", "anneals by molecular dynamics, and relaxations with a learned potential, and not DFT, 2 runs (236 atoms): 38 to 72 s each on one shared H100.", "rev-vdW-DF2 single point of a molecule in the DFT code, with a search for lower electronic states, 3 runs (2 to 16 atoms): 9 to 48 s each on 8 vCPUs (AMD EPYC, Intel Xeon).", "optB88-vdW single point of a molecule in the DFT code, with a search for lower electronic states, 3 runs (2 to 16 atoms): 10 to 50 s each on 8 vCPUs (AMD EPYC, Intel Xeon).", "RPBE single point of a molecule in the DFT code, with a search for lower electronic states, 3 runs (2 to 16 atoms): 5 to 32 s each on 8 vCPUs (AMD EPYC, Intel Xeon).", "rev-vdW-DF2 single point, with a search for lower electronic states (250 atoms): 1,052 s on 16 vCPUs (Intel Xeon).", "optB88-vdW single point, with a search for lower electronic states (250 atoms): 891 s on 16 vCPUs (AMD EPYC).", "RPBE single point, with a search for lower electronic states (250 atoms): 873 s on 16 vCPUs (AMD EPYC).", "rev-vdW-DF2 single points on 5 structures in the DFT code, with a search for lower electronic states (252 atoms): 6,991 s on 16 vCPUs (AMD EPYC).", "optB88-vdW single points on 5 structures in the DFT code, with a search for lower electronic states (252 atoms): 4,056 s on 16 vCPUs (AMD EPYC).", "RPBE single points on 5 structures in the DFT code, with a search for lower electronic states (252 atoms): 4,574 s on 16 vCPUs (AMD EPYC).", "rev-vdW-DF2 single points on 6 structures in the DFT code, with a search for lower electronic states (252 atoms): 5,242 s on 16 vCPUs (AMD EPYC).", "optB88-vdW single points on 6 structures in the DFT code, with a search for lower electronic states (252 atoms): 5,244 s on 16 vCPUs (AMD EPYC).", "RPBE single points on 6 structures in the DFT code, with a search for lower electronic states (252 atoms): 5,084 s on 16 vCPUs (AMD EPYC).", "r²SCAN+rVV10 force constants by finite differences in the DFT code, 10 runs (236 to 252 atoms): 389 to 11,542 s each on 16 vCPUs (AMD EPYC, Intel Xeon).", "r²SCAN+rVV10 force constants by finite differences in the DFT code, 2 runs (2 to 16 atoms): 29 to 421 s each on 8 vCPUs (AMD EPYC)."]}